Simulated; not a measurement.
{"formula": "BaCr2O4", "space_group": "Pmmn", "property": "Bader charges", "method": {"name": "r²SCAN+U (U = 1 eV on Cr), with Bader's analysis of the density", "program": "our DFT code", "known_error": "In our tests on over 100 crystals, our DFT code's and VASP's mean charges of an element differed by 0.01 e in the median, and by about 0.3 e at most, in perchlorates, where our DFT code's match a calculation with all the electrons."}, "notes": ["A Bader charge is not an oxidation state: in a salt it's usually smaller, and in an alloy it also counts how the atoms share the space.", "Our own script averages the atoms' charges, and gives any maximum of the density on a bond between two like atoms of a non-metal or metalloid to those atoms.", "The remaining notes are on the crystal's structure and ground state.", "In our tests on oxides, the gap in r²SCAN with a U missed measured ones by 0.5 eV on average, and was about as often too wide as too narrow.", "r²SCAN+U can choose the wrong magnetic order, or give one to a crystal that really has none."], "caution": "The crystal's structure or ground state is in some doubt; see the notes after the results.", "structure": {"origin_choice": 2, "cell": {"a": 5.926, "b": 12.321, "c": 5.171}, "sites": [["Ba", "2a", 0.25, 0.25, 0.1323], ["Ba", "2b", 0.25, 0.75, 0.4437], ["Cr", "4c", 0, 0, 0], ["Cr", "4e", 0.25, 0.0052, 0.5022], ["O", "4e", 0.25, 0.086, 0.8311], ["O", "4e", 0.25, 0.5803, 0.1685], ["O", "8g", -0.0029, 0.0871, 0.3335]], "relaxed_in": "r²SCAN+U (U = 1 eV on Cr)", "starting_structure": "a measured one from the Crystallography Open Database"}, "values": {"mean_charges_e": {"Ba": 1.58, "Cr": 1.83, "O": -1.31}, "mean_basin_volumes_Å3": {"Ba": 25.8, "Cr": 7.8, "O": 13.3}}, "ground_state": {"method": "r²SCAN+U", "program": "our DFT code", "energy_above_hull_meV_per_atom": 0, "magnetic_order": "antiferromagnetic"}, "notes_on_the_results": {"notes": ["The remaining notes are on the crystal's structure and ground state.", "In its magnetic order, a distortion shifts atoms by up to 0.05 Å, which is averaged out in the structure that is given."]}, "run_times": {"this_property": ["Our DFT code, r²SCAN+U single point with Bader charges (28 atoms, 120 k-points, spin-polarised): 90 s on 16 vCPUs (AMD EPYC)."]}}